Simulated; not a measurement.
{"film": "amorphous MgAl₂O₄", "guest": "Al", "charge": "0", "method": "Plane-wave PAW DFT in our DFT code, at Γ, in fixed periodic cells with one added atom of the guest. Many starts were proposed by a learned potential, and r²SCAN found every structure here, with a cutoff of 330 eV, coarse grids and a held total spin. Energies are single points at those structures, with a free spin and the program's search for lower electronic states, in r²SCAN, r²SCAN+rVV10 and PBEsol at 570 eV, and in HSE06 and DD-PBE0 at 510 eV. (The cutoffs are smooth, and the program's warnings quote their upper ends, 10% higher.) Another method may prefer another site, spin or path than r²SCAN's. DD-PBE0 is PBE0 with 1/ε∞ of exact exchange, here 0.36. A full shell with a wide gap was tested for a magnetic state only in r²SCAN. There is no spin–orbit coupling, and no thermal or zero-point term. A cell's highest filled and lowest empty Kohn–Sham levels are given where they lie at the guest, shifted for its images, which can put them outside the gap.", "cells": "The film is modelled by 6 periodic cells, with no surface, which were chosen from 8 for a low energy and a wide gap. First the learned potential PET-MAD-S 1.6 quenched them from the melt at a median rate of about 60 K/ps, with springs to keep hot anions from pairing. r²SCAN, in an earlier build of our DFT code, then aged each by keeping whichever of over 100 local disturbances lowered it, and r²SCAN+rVV10 relaxed it to zero stress. This record uses 2 of them.", "check_against_measurements": "This film and charge haven't been checked. In the method's main check, which it missed, singly charged ions' barriers in SiO₂ and As₂Se₃ were about a quarter too low. Six looser comparisons were from 56% too low to 31% too high, and four disputed or doubtful measurements were missed by factors of 2 to 9.", "known_errors": "Cells' barriers scatter by a median 21% of their mean. A missed chain leaves a barrier too high, and a missed site too low. Searched twice as hard from another seed, 11 barriers under 2.8 eV moved by a mean of 7% (37% at worst). Higher ones are usually too high: 11 moved by a mean of 12% (39% at worst), mostly downwards. The RPA, at r²SCAN's structures, differed from 113 full shells' barriers by a mean of 4%, and VASP's r²SCAN from 14 barriers by 1%. In cells four times as large, 9 barriers at charge +1 moved by a mean of 1.4%, and 3 other saddles weren't found again. Real films have rarer and deeper traps, and other defects, than a few small cells do.", "film_alone": {"atoms_in_a_cell": {"Al": 30, "Mg": 15, "O": 60}, "density_g_per_cm3": 3.11, "r²SCAN_permittivity_at_Γ_as_a_median_of_three_cells": {"static": 8.49, "optical": 2.79}, "gap_at_Γ_eV": {"r²SCAN": 4.29, "r²SCAN+rVV10": 4.22, "PBEsol": 3.54, "HSE06": 5.33, "DD-PBE0": 7.17}}, "definitions": "A cell's barrier is the highest top on the lowest chain of hops found that takes the guest from its lowest site to a site at least 10 Å away, and counts from the lowest site. The search, in r²SCAN, pulled the guest from the low sites in many directions, ran elastic bands between some of them, converged the saddles that mattered, and relaxed to both sides of each. The other methods were run only at the first site and r²SCAN's one or two highest tops, so they can miss their own highest. It's that atom's own barrier, with no field and no other defect. The charge is the whole cell's, and the barrier has no correction for its images. The film's strain energy is that of its atoms as they stand, with the guest taken away, over the untouched film. Its lasting change compares the last site with the first, each emptied and relaxed. Two of the film's atoms count as bonded up to 0.33 Å over their covalent radii's sum, unless both are Si, Ge, B or P and they share two or more N, O or C neighbours. A bond is listed as broken or made only if their distance also changes by over 0.5 Å, and a metal's contacts with metals, Si or Ge aren't listed.", "this_charge's_mean_energy_over_the_stablest_at_mid-gap_eV": {"r²SCAN": 4.37, "HSE06": 5.29}, "mean_barrier_eV": {"r²SCAN": 2.04, "r²SCAN+rVV10": 2.07, "PBEsol": 1.89, "HSE06": 1.96, "DD-PBE0": 1.97}, "methods_spread_percent_of_r²SCAN's": 9, "methods_agree_on_the_cells'_order": true, "rates": {"about": "log₁₀ of the rate a second of such a move, from each method's mean barrier, with an assumed prefactor of 10¹³ a second, no field, and the film and the charge unchanged. An error of 0.2 eV is 1.5 powers of ten at 400 °C.", "100 °C": {"r²SCAN": -14.6, "r²SCAN+rVV10": -15.0, "PBEsol": -12.5, "HSE06": -13.5, "DD-PBE0": -13.6, "r²SCAN's_slowest_and_fastest_cells": [-18.1, -10.8]}, "400 °C": {"r²SCAN": -2.3, "r²SCAN+rVV10": -2.5, "PBEsol": -1.2, "HSE06": -1.7, "DD-PBE0": -1.7, "r²SCAN's_slowest_and_fastest_cells": [-4.3, -0.2]}}, "by_cell": {"cell 1": {"search": "3 paths that a learned potential proposed, 398 pulls and 23 bands met 240 sites and 49 converged saddles, in 18,602 force calls, of which the last 837 gained little or nothing.", "barrier_eV": {"r²SCAN": 2.31, "r²SCAN+rVV10": 2.36, "PBEsol": 2.09, "HSE06": 2.13, "DD-PBE0": 2.11}, "r²SCAN": {"lowest_site": {"film's_bonds_changed": {"broken": {"Al–O": 3, "Mg–O": 2}, "made": {"Al–O": 3, "Mg–O": 5}}, "neighbours_Å": "O 1.77, O 1.84, O 2.08, Al 2.65", "cell's_moment_μB": 1.0, "guest's_Hirshfeld_moment_μB": 0.23, "highest_filled_level": {"over_the_film's_valence_edge_eV": 3.47, "share_on_the_guest": 0.26}, "film's_strain_energy_eV": 7.07, "atoms_within_3.6_Å_of_the_guest_xyz": "O -0.21 -1.47 0.96; O -0.22 -0.59 -1.73; O -2.02 0.41 0.26; Al 2.49 0.66 0.60; Al -0.45 0.85 -2.74; Al 0.81 -1.17 2.58; Al 1.05 -1.75 -2.19; Al -2.76 -1.01 -0.58; O 1.89 0.41 2.29; Al -1.95 2.32 -0.13; O -0.66 0.16 2.98; O -1.37 2.16 -2.02; Al -2.30 0.79 2.29; O -1.60 2.44 1.75; Mg 0.51 1.78 2.89; Al -0.92 -2.97 1.64; O 0.98 -3.18 -1.16; O -2.22 -2.67 -0.85"}, "highest_top": {"distance_from_the_lowest_site_Å": 5.8, "film's_bonds_changed_since_then": {"broken": {"Al–O": 4, "Mg–O": 6}, "made": {"Al–O": 4, "Mg–O": 3}}, "neighbours_Å": "O 1.84, O 1.86, Al 2.55, Mg 2.56", "guest's_Bader_charge_e": 0.5, "cell's_moment_μB": 1.0, "guest's_Hirshfeld_moment_μB": 0.29, "highest_filled_level": {"over_the_film's_valence_edge_eV": 3.88, "share_on_the_guest": 0.32}, "film's_strain_energy_eV": 4.54, "atoms_within_3.6_Å_of_the_guest_xyz": "O -0.44 -1.11 1.41; O -0.74 -1.20 -1.21; Al -0.43 -2.37 0.15; O -2.24 1.06 -0.43; Al -1.18 2.23 0.37; Mg 0.79 0.99 -2.22; Al -0.29 0.21 2.56; O -0.51 2.43 -1.50; O -1.61 1.41 2.22; O 1.47 0.18 2.75; O 1.98 -0.59 -2.44; Al 1.80 2.69 0.24; O 0.97 -3.13 -0.50; O 2.29 2.04 -1.33; O 0.26 3.20 0.98; Mg 1.07 -2.32 -2.40; Al 2.97 0.34 1.83; O -0.77 0.41 -3.46; Al -1.72 -1.24 -2.89; Mg 2.60 -2.45 0.42"}, "hops": [{"top_eV": 2.08, "top_is": "the highest point of a pull or a band, as no saddle converged", "neighbours_at_the_top_Å": "O 1.84, O 1.89, O 1.89, Al 2.30, Al 2.79", "next_site_eV": 0.76, "neighbours_there_Å": "O 1.81, O 1.88, Al 2.42", "guest_moves_Å": 1.4, "film's_largest_move_Å": 1.9, "lesser_sites_passed": 5}, {"top_eV": 2.05, "neighbours_at_the_top_Å": "O 2.09, O 2.22, O 2.23, Al 2.54, Mg 3.00", "next_site_eV": 0.57, "neighbours_there_Å": "O 1.86, O 1.94, O 1.95, O 2.17, Al 2.46", "guest_moves_Å": 3.0, "film's_largest_move_Å": 1.1, "lesser_sites_passed": 1}, {"top_eV": 2.16, "neighbours_at_the_top_Å": "O 1.90, O 1.94, Al 2.67, Al 2.73, Mg 3.12", "next_site_eV": 0.59, "neighbours_there_Å": "O 1.76, O 1.79, O 1.80, Mg 2.60", "guest_moves_Å": 4.3, "film's_largest_move_Å": 1.7, "lesser_sites_passed": 6}, {"top_eV": 2.31, "neighbours_at_the_top_Å": "O 1.84, O 1.86, Al 2.55, Mg 2.56", "next_site_eV": 1.28, "neighbours_there_Å": "O 1.84, O 1.85, O 1.97, Al 2.39, Mg 3.19", "guest_moves_Å": 2.8, "film's_largest_move_Å": 1.9, "lesser_sites_passed": 2}, {"top_eV": 2.19, "neighbours_at_the_top_Å": "O 1.73, Al 2.38, O 2.42, O 2.45, Mg 2.64, Mg 2.91", "next_site_eV": 1.09, "neighbours_there_Å": "O 1.92, O 1.92, O 2.02, Al 2.43, Mg 2.93", "guest_moves_Å": 3.0, "film's_largest_move_Å": 1.9, "lesser_sites_passed": 3}, {"top_eV": 2.05, "neighbours_at_the_top_Å": "O 1.83, O 1.85, O 1.93, Mg 2.78", "next_site_eV": 1.05, "neighbours_there_Å": "O 1.87, O 1.92, O 1.92, O 1.97, Al 2.91", "guest_moves_Å": 5.6, "film's_largest_move_Å": 1.7, "lesser_sites_passed": 4}], "film's_bonds_changed_at_the_end": {"broken": {"Al–O": 8, "Mg–O": 10}, "made": {"Al–O": 6, "Mg–O": 8}}, "lasting_change_in_the_film_eV": 0.76}}, "cell 2": {"search": "338 pulls and 12 bands met 123 sites and 33 converged saddles, in 10,359 force calls, of which the last 3,695 gained little or nothing.", "barrier_eV": {"r²SCAN": 1.77, "r²SCAN+rVV10": 1.77, "PBEsol": 1.69, "HSE06": 1.79, "DD-PBE0": 1.83}, "r²SCAN": {"lowest_site": {"film's_bonds_changed": {"broken": {"Mg–O": 1}, "made": {"Mg–O": 2}}, "neighbours_Å": "O 1.84, O 1.89, O 2.19, Al 2.52", "cell's_moment_μB": 1.0, "guest's_Hirshfeld_moment_μB": 0.37, "highest_filled_level": {"over_the_film's_valence_edge_eV": 3.11, "share_on_the_guest": 0.36}, "film's_strain_energy_eV": 3.38, "atoms_within_3.6_Å_of_the_guest_xyz": "O -1.34 0.62 1.11; O -0.83 0.39 -1.65; O 1.19 -1.05 -1.51; Al 0.95 -2.33 -0.13; Al -0.26 1.93 1.71; Al -0.55 -1.40 -2.25; O 1.17 1.06 2.22; Mg 2.37 0.63 -1.38; Al 0.91 -0.53 2.93; Mg -2.78 0.41 -1.39; Al -0.10 1.56 -2.80; O -2.38 -2.10 0.61; O -0.36 -2.97 -1.32; O -0.76 -1.32 2.91; Al -1.18 -2.65 1.76; O -0.43 3.31 0.74; Al -1.98 0.15 2.80; O -2.35 -1.49 -2.28"}, "highest_top": {"distance_from_the_lowest_site_Å": 2.5, "film's_bonds_changed_since_then": {"broken": {"Mg–O": 2}, "made": {"Mg–O": 1}}, "neighbours_Å": "O 1.77, O 1.98, Al 2.44, Al 2.44, Mg 2.53", "guest's_Bader_charge_e": 0.55, "cell's_moment_μB": 1.0, "guest's_Hirshfeld_moment_μB": 0.25, "highest_filled_level": {"over_the_film's_valence_edge_eV": 3.57, "share_on_the_guest": 0.27}, "film's_strain_energy_eV": 3.64, "atoms_within_3.6_Å_of_the_guest_xyz": "O 1.27 1.00 -0.70; O -1.05 1.39 0.95; Al -1.18 -1.84 -1.09; Al -1.21 -0.18 2.12; O -1.05 -0.32 -2.27; Mg 0.94 2.05 1.16; Mg 0.16 1.27 -2.48; O 0.39 -2.42 -1.54; Mg 2.09 -1.52 -1.66; O -0.05 -1.33 2.79; Al -2.60 2.23 0.58; O -1.90 -2.89 0.36; O 2.97 -1.81 0.13; O 1.51 1.37 2.87; O 1.90 0.14 -3.00; Al 1.39 -0.44 3.25; O -2.92 -0.79 1.93; Al 2.84 1.18 -1.86"}, "hops": [{"top_eV": 1.77, "neighbours_at_the_top_Å": "O 1.77, O 1.98, Al 2.44, Al 2.44, Mg 2.53", "next_site_eV": 1.05, "neighbours_there_Å": "O 1.82, O 1.99, Al 2.69, Al 2.86, Al 2.91", "guest_moves_Å": 3.7, "film's_largest_move_Å": 0.7, "lesser_sites_passed": 2}, {"top_eV": 1.61, "neighbours_at_the_top_Å": "O 1.74, O 1.84, Al 2.59, Mg 2.66", "next_site_eV": 1.09, "neighbours_there_Å": "O 1.91, O 1.92, O 2.06, O 2.18, Al 2.94", "guest_moves_Å": 2.0, "film's_largest_move_Å": 0.9}, {"top_eV": 1.35, "neighbours_at_the_top_Å": "O 1.94, O 2.02, O 2.19", "next_site_eV": 0.13, "neighbours_there_Å": "O 1.94, O 1.97, O 2.07", "guest_moves_Å": 2.8, "film's_largest_move_Å": 0.8}, {"top_eV": 1.47, "neighbours_at_the_top_Å": "O 1.74, O 1.76, Mg 2.54, Al 3.02", "next_site_eV": 1.13, "neighbours_there_Å": "O 1.78, O 1.80, O 1.84, Mg 2.56", "guest_moves_Å": 2.1, "film's_largest_move_Å": 1.3}, {"top_eV": 1.39, "top_is": "the highest point of a pull or a band, as no saddle converged", "neighbours_at_the_top_Å": "O 1.75, O 1.76, O 1.77, Mg 2.72", "next_site_eV": 0.75, "neighbours_there_Å": "O 1.73, O 1.74, O 1.79, O 1.82", "guest_moves_Å": 1.3, "film's_largest_move_Å": 1.1, "lesser_sites_passed": 2}, {"top_eV": 1.27, "top_is": "a site with next to no barrier beside it", "neighbours_at_the_top_Å": "O 1.73, O 1.80, O 1.95, Mg 2.92", "next_site_eV": 1.27, "neighbours_there_Å": "O 1.73, O 1.80, O 1.95, Mg 2.92", "guest_moves_Å": 1.2, "film's_largest_move_Å": 1.0}], "film's_bonds_changed_at_the_end": {"broken": {"Al–O": 4, "Mg–O": 2}, "made": {"Al–O": 2, "Mg–O": 1}}, "lasting_change_in_the_film_eV": 0.2}}}, "doubts": ["Some of these results are doubtful; see the notes after them."], "notes_on_the_results": {"doubts": ["In cell 1 the guest leaves the film damaged, so a lower way probably exists, which may be a collective one.", "The search in cell 1 was still finding lower chains or sites near its end."]}, "run_times": ["further relaxations at one charge, in r²SCAN at the searches' cutoff, in our DFT code, 2 runs (106 atoms): 88 to 95 s each on one H200.", "a stretch of the search for hops, in r²SCAN at the searches' cutoff, in our DFT code, 2 runs (106 atoms): 558 to 970 s each on one H200.", "searches for saddles and their ends with a learned potential, and not DFT, 2 runs (106 atoms): 434 to 570 s each on one shared H100.", "saddles from proposed paths, in r²SCAN at the searches' cutoff, in our DFT code (106 atoms): 113 s on one H200.", "a stretch of the search for hops, in r²SCAN at the searches' cutoff, in our DFT code, 3 runs (106 atoms): 607 to 1,472 s each on one H100.", "bands that could complete a lower chain, in r²SCAN at the searches' cutoff, in our DFT code, 3 runs (106 atoms): 25 to 133 s each on one H100.", "single points in r²SCAN, with the search for lower states, in our DFT code, 8 runs (105 to 106 atoms): 43 to 526 s each on 8 vCPUs (AMD EPYC, AMD EPYC 9755, Intel Xeon 6975P-C).", "single points in r²SCAN, then r²SCAN+rVV10, then PBEsol, with the search for lower states, in our DFT code, 6 runs (106 atoms): 129 to 200 s each on 8 vCPUs (AMD EPYC, AMD EPYC 9755).", "single points in HSE06, then DD-PBE0, with the search for lower states, in our DFT code, 5 runs (106 atoms): 21 to 28 s each on one H100.", "relaxations of the film with the guest taken out, in r²SCAN at the searches' cutoff, in our DFT code, 2 runs (105 atoms): 235 to 306 s each on 4 vCPUs (AMD EPYC).", "single points in HSE06, then DD-PBE0, with the search for lower states, in our DFT code (106 atoms): 19 s on one H200."]}